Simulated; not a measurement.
{"formula": "TiF4", "space_group": "C2/c", "property": "spin–orbit splittings at the band edges", "method": {"name": "r²SCAN with spin–orbit coupling", "program": "dft", "known_error": "In our tests on 11 semiconductors with no atom heavier than tellurium, r²SCAN's split-off energies were typically 5% under the measured ones (in Carrier and Wei, arXiv:cond-mat/0403409), while its gaps are usually too narrow, and its spin splittings have had only one test against measurement (Sakano et al., arXiv:1205.3005)."}, "notes": ["The bands, and so the gap, were made self-consistent with spin–orbit coupling, with no atom moved.", "The crystal has an inversion, which with time reversal keeps every level twofold, so no band's spins are split.", "Coordinates of k are in the reciprocal axes of the conventional cell.", "The remaining notes are on the crystal's structure and ground state.", "The gap of a halide in r²SCAN+rVV10 is typically 25 to 35% too narrow, by our tests."], "caution": "The crystal's structure or ground state is in some doubt; see the notes after the results.", "structure": {"cell": {"a": 5.564, "b": 11.514, "c": 4.853, "beta": 124.2}, "sites": [["Ti", "4e", 0, 0.0907, 0.25], ["F", "8f", 0.2163, 0.0499, 0.7059], ["F", "8f", 0.252, 0.1843, 0.265]], "relaxed_in": "r²SCAN+rVV10", "starting_structure": "a calculated one from the Alexandria database"}, "values": {"r²SCAN_gap_without_the_coupling_eV": 5.6, "r²SCAN_gap_with_the_coupling_eV": 5.6, "valence_top_at": "zone-boundary point k = (0, 1, 0)", "conduction_bottom_at": "near k = (0.19, 0.02, 0.25)", "valence_spin_splitting_meV": 0, "valence_spin_splitting_coefficient_α_eV_Å": 0, "conduction_spin_splitting_meV": 0, "conduction_spin_splitting_coefficient_α_eV_Å": 0}, "ground_state": {"method": "r²SCAN+rVV10", "program": "dft", "energy_above_hull_meV_per_atom": 30, "magnetic_order": "none"}, "notes_on_the_results": {"notes": ["Without the coupling, neither edge is a threefold level that lies clear of the other bands, so no split-off energy is given.", "The remaining notes are on the crystal's structure and ground state.", "The crystal lies 30 meV per atom above another structure of this formula, one from our own calculations in space group P-42_1m.", "Another structure of this formula, one from the Materials Project in space group Pnma, lies 21 meV per atom below the crystal."]}, "run_times": {"this_property": ["r²SCAN single point, 2 runs (10 atoms): 6 s (75 k-points) and 13 s (320 k-points) on 4 vCPUs (AMD EPYC).", "r²SCAN single point with band energies, 2 runs (10 atoms, 75 k-points): 6 s (bands at 15 k-points) and 11 s (bands at 157 k-points) on 4 vCPUs (AMD EPYC).", "r²SCAN+SOC single point with band energies (10 atoms, 75 k-points, with a search for the band edges over many further k-points): 10 s on 16 vCPUs (AMD EPYC).", "Together these used 5.1 vCPU-minutes."]}}